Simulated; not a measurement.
{"material": "amorphous Si₀.₉Hf₀.₁O₂ on InGaP₂", "family": "amorphous insulators on silicon, germanium and other cubic channels", "design": {"channel": "InGaP2", "host": "Si", "guest": "Hf", "share": 0.1, "nitrogen": 0}, "what": "one cell of amorphous Si₀.₉Hf₀.₁O₂", "formula": "Hf4O76Si34", "method": "Quenched from the melt with the learned potential PET-MAD, which also gave the vibrations, and relaxed with its cell in r²SCAN (our DFT code). The gap with vibrations is from one snapshot, so its difference from the gap at rest is noisy. A gap is at Γ. It passes over one filled level for every 20 anions, and up to as many empty ones that are spread over fewer than ten atoms. The optical permittivity is from r²SCAN in VASP.", "check_against_measurements": {"summary": "This method failed its check, against internal photoemission from one group on 12 channels and photoemission from seven groups on silicon. Between channels, a change in the insulator's conduction edge over the channel's valence edge was 0.68 eV off (root mean square), where 0.5 was allowed and predicting no change gives 0.70. A change of insulator was 0.69 eV off for electrons, against 0.64, and 0.87 for holes, against 0.92. Without silica, both were about twice as far off as predicting no change. Against internal photoemission, the conduction edges of insulators other than silica lay 0.5 eV too low on silicon, on average, and 0.5 eV too high on germanium. Barriers for holes were 0.7 eV too high on average, and Al₂O₃'s and HfO₂'s on silicon 0.9 to 2.3 eV too high. Nine of the alloy channels weren't compared, SiGe among them. The channel's gap, which the barrier for electrons subtracts, is unchecked, as are the density, the permittivity and the bonds.", "properties": {}}, "caveats": ["By our own rule, a cell is partly crystallised if its cations' strongest Bragg peak is over half a perfect crystal's. Glassy ones have 0.15 to 0.4 of it, and some lie between.", "The hybrid's gaps of these glasses can miss those of real films by about 2 eV either way. Silica's is 9.9 eV against a measured 8.9 (Afanas'ev and Stesmans, 2000)."], "quench_ps": 13.8, "partly_crystallised": false, "density_g_cm3": 2.73, "optical_permittivity_zz": 2.255, "gap_ev": {"r2scan": 5.894, "hse06": 7.043, "dielectric_dependent_pbe0": 9.823, "dielectric_dependent_pbe0_with_vibrations": 8.856}, "cations": {"Hf": {"anions_around": 5.0, "median_bond_angstrom": 1.981}, "Si": {"anions_around": 3.971, "median_bond_angstrom": 1.62}}, "largest_force_left_ev_angstrom": 0.055, "structure_from_learned_potential": {"lattice_angstrom": [[12.041, 0.0, 0.0], [0.0, 12.041, 0.0], [0.0, 0.0, 12.041]], "sites_fractional": [["Si", 0.9343, 0.3555, 0.5083], ["O", 0.4806, 0.4399, 0.0685], ["O", 0.2533, 0.2541, 0.1491], ["O", 0.2921, 0.3488, 0.3535], ["O", 0.3474, 0.2487, 0.5407], ["O", 0.9184, 0.8636, 0.4956], ["Si", 0.9285, 0.3766, 0.262], ["Hf", 0.3519, 0.5157, 0.9836], ["O", 0.4258, 0.4417, 0.4983], ["Si", 0.6851, 0.0301, 0.4302], ["O", 0.15, 0.5704, 0.695], ["O", 0.9747, 0.1553, 0.8943], ["Si", 0.1016, 0.1094, 0.9108], ["O", 0.3412, 0.845, 0.0969], ["O", 0.1371, 0.0959, 0.0382], ["O", 0.71, 0.4991, 0.788], ["O", 0.5381, 0.5252, 0.6613], ["Si", 0.3652, 0.8067, 0.9725], ["O", 0.8142, 0.3097, 0.5451], ["O", 0.2856, 0.7251, 0.4318], ["Si", 0.5342, 0.4284, 0.5712], ["Si", 0.8568, 0.2014, 0.849], ["O", 0.5016, 0.8982, 0.7465], ["O", 0.826, 0.7077, 0.7758], ["Si", 0.5855, 0.5508, 0.7837], ["Si", 0.0935, 0.688, 0.7259], ["O", 0.0498, 0.3925, 0.2156], ["O", 0.97, 0.077, 0.3843], ["O", 0.1759, 0.79, 0.75], ["O", 0.2617, 0.5084, 0.1085], ["O", 0.3366, 0.9348, 0.5037], ["O", 0.621, 0.1384, 0.4701], ["O", 0.2638, 0.4092, 0.8986], ["O", 0.9961, 0.4432, 0.5914], ["Si", 0.2207, 0.9746, 0.557], ["Si", 0.4186, 0.2311, 0.6515], ["O", 0.6384, 0.457, 0.485], ["O", 0.9133, 0.421, 0.39], ["O", 0.5625, 0.2663, 0.9498], ["Si", 0.1856, 0.6946, 0.3411], ["Si", 0.2372, 0.3123, 0.8123], ["O", 0.5152, 0.4756, 0.8724], ["Si", 0.2931, 0.8881, 0.2137], ["O", 0.7547, 0.151, 0.9242], ["O", 0.5452, 0.0677, 0.8784], ["O", 0.6689, 0.682, 0.4505], ["Si", 0.6223, 0.1452, 0.9566], ["Hf", 0.2106, 0.4103, 0.2248], ["O", 0.1725, 0.0874, 0.4982], ["O", 0.0934, 0.1537, 0.2395], ["Hf", 0.7506, 0.0118, 0.1501], ["Si", 0.8012, 0.736, 0.0964], ["Si", 0.0334, 0.7912, 0.5093], ["Si", 0.666, 0.5596, 0.4103], ["O", 0.1928, 0.5687, 0.3045], ["Si", 0.7807, 0.5637, 0.1866], ["O", 0.6888, 0.8561, 0.8388], ["O", 0.3583, 0.2956, 0.7506], ["Si", 0.0421, 0.1209, 0.4905], ["Si", 0.6142, 0.7931, 0.5141], ["Si", 0.2063, 0.9129, 0.7967], ["O", 0.5459, 0.3007, 0.6252], ["Si", 0.374, 0.8259, 0.4342], ["O", 0.906, 0.0548, 0.1667], ["O", 0.7909, 0.0434, 0.521], ["O", 0.893, 0.2465, 0.2608], ["O", 0.2409, 0.9864, 0.6891], ["O", 0.6973, 0.4254, 0.9898], ["O", 0.6284, 0.0925, 0.0786], ["O", 0.4993, 0.8242, 0.9535], ["O", 0.6407, 0.9052, 0.4498], ["O", 0.8802, 0.7476, 0.9883], ["O", 0.716, 0.6265, 0.0838], ["O", 0.8523, 0.337, 0.8627], ["O", 0.859, 0.6742, 0.2068], ["O", 0.8737, 0.5434, 0.9199], ["Si", 0.7638, 0.8183, 0.7332], ["O", 0.2593, 0.0192, 0.2006], ["O", 0.5651, 0.6812, 0.8036], ["Si", 0.1235, 0.451, 0.6377], ["O", 0.3411, 0.6771, 0.948], ["O", 0.7186, 0.0333, 0.3032], ["O", 0.0142, 0.719, 0.6216], ["O", 0.8485, 0.9142, 0.6952], ["O", 0.0245, 0.254, 0.4956], ["O", 0.1085, 0.9859, 0.8544], ["O", 0.8309, 0.1763, 0.7222], ["O", 0.1307, 0.8793, 0.5319], ["O", 0.6452, 0.0631, 0.6892], ["O", 0.6876, 0.5382, 0.2854], ["O", 0.6792, 0.7878, 0.6307], ["O", 0.1415, 0.3535, 0.7273], ["Si", 0.901, 0.6687, 0.8811], ["Si", 0.5602, 0.8137, 0.8366], ["O", 0.0652, 0.716, 0.4048], ["O", 0.303, 0.8913, 0.8872], ["O", 0.4397, 0.1049, 0.6841], ["O", 0.4834, 0.7745, 0.4997], ["Si", 0.9653, 0.1312, 0.2594], ["O", 0.7447, 0.8522, 0.1216], ["Si", 0.196, 0.1341, 0.1544], ["Si", 0.5326, 0.031, 0.7495], ["Si", 0.7857, 0.4481, 0.89], ["Hf", 0.7149, 0.1883, 0.6041], ["O", 0.1918, 0.1944, 0.8565], ["O", 0.3924, 0.8709, 0.3076], ["O", 0.8443, 0.4482, 0.1818], ["O", 0.9879, 0.0539, 0.596], ["Si", 0.8891, 0.9663, 0.5782], ["O", 0.213, 0.431, 0.5404], ["O", 0.1959, 0.7998, 0.2512], ["Si", 0.566, 0.3968, 0.9783], ["Si", 0.3129, 0.366, 0.4801], ["O", 0.0269, 0.6736, 0.8416]]}, "structure_after_r2scan": {"lattice_angstrom": [[12.249, 0.227, -0.368], [0.227, 11.649, 0.19], [-0.368, 0.19, 12.317]], "sites_fractional": [["Si", 0.9189, 0.3649, 0.5123], ["O", 0.4942, 0.4078, 0.0501], ["O", 0.2365, 0.2583, 0.1535], ["O", 0.2826, 0.3562, 0.3589], ["O", 0.3336, 0.2591, 0.5486], ["O", 0.9166, 0.8653, 0.4967], ["Si", 0.9288, 0.3772, 0.2684], ["Hf", 0.3578, 0.498, 0.9913], ["O", 0.3908, 0.466, 0.5143], ["Si", 0.6755, 0.036, 0.4293], ["O", 0.1498, 0.5608, 0.6994], ["O", 0.987, 0.1545, 0.8703], ["Si", 0.1107, 0.1077, 0.9051], ["O", 0.3603, 0.8317, 0.1064], ["O", 0.1294, 0.1009, 0.035], ["O", 0.7095, 0.5032, 0.786], ["O", 0.5421, 0.5404, 0.651], ["Si", 0.3855, 0.7982, 0.9839], ["O", 0.7955, 0.3343, 0.5387], ["O", 0.2825, 0.7251, 0.4322], ["Si", 0.5122, 0.4468, 0.5641], ["Si", 0.863, 0.1944, 0.8325], ["O", 0.5033, 0.9024, 0.746], ["O", 0.8314, 0.7027, 0.7778], ["Si", 0.5843, 0.5539, 0.7765], ["Si", 0.0949, 0.6819, 0.7317], ["O", 0.0434, 0.4007, 0.2216], ["O", 0.9854, 0.0703, 0.3968], ["O", 0.1807, 0.7778, 0.7632], ["O", 0.2825, 0.5014, 0.118], ["O", 0.3296, 0.9367, 0.5035], ["O", 0.6179, 0.155, 0.4579], ["O", 0.2569, 0.4088, 0.9001], ["O", 0.9814, 0.4505, 0.5969], ["Si", 0.2233, 0.972, 0.568], ["Si", 0.4125, 0.2455, 0.6563], ["O", 0.5939, 0.469, 0.4625], ["O", 0.9126, 0.4255, 0.3902], ["O", 0.5902, 0.2633, 0.9084], ["Si", 0.1819, 0.7037, 0.3397], ["Si", 0.2389, 0.3118, 0.8124], ["O", 0.5177, 0.4745, 0.859], ["Si", 0.3023, 0.8836, 0.2107], ["O", 0.7748, 0.1278, 0.9039], ["O", 0.5667, 0.0548, 0.8759], ["O", 0.6649, 0.6893, 0.4489], ["Si", 0.6491, 0.1385, 0.9392], ["Hf", 0.2032, 0.4168, 0.2255], ["O", 0.1681, 0.0964, 0.5268], ["O", 0.0978, 0.1307, 0.2399], ["Hf", 0.7544, 0.0101, 0.1626], ["Si", 0.8101, 0.7339, 0.0882], ["Si", 0.0358, 0.7949, 0.5109], ["Si", 0.651, 0.5682, 0.4016], ["O", 0.1844, 0.5772, 0.2973], ["Si", 0.7766, 0.5657, 0.1883], ["O", 0.6921, 0.8521, 0.8375], ["O", 0.3568, 0.3087, 0.7539], ["Si", 0.0371, 0.1195, 0.5097], ["Si", 0.6074, 0.7934, 0.5197], ["Si", 0.2171, 0.9023, 0.8039], ["O", 0.5317, 0.3139, 0.6207], ["Si", 0.3696, 0.8254, 0.4385], ["O", 0.9066, 0.0407, 0.1901], ["O", 0.7859, 0.0499, 0.5166], ["O", 0.9052, 0.2416, 0.2706], ["O", 0.255, 0.9703, 0.6968], ["O", 0.7032, 0.4253, 0.9836], ["O", 0.6574, 0.1103, 0.0679], ["O", 0.5129, 0.8241, 0.9578], ["O", 0.6234, 0.9171, 0.4663], ["O", 0.8899, 0.7394, 0.9882], ["O", 0.7187, 0.6303, 0.0779], ["O", 0.8487, 0.33, 0.8573], ["O", 0.8631, 0.6699, 0.2037], ["O", 0.8804, 0.5331, 0.9219], ["Si", 0.7599, 0.8142, 0.734], ["O", 0.2716, 0.0187, 0.186], ["O", 0.5616, 0.6847, 0.8042], ["Si", 0.1112, 0.448, 0.6357], ["O", 0.3667, 0.665, 0.9622], ["O", 0.7044, 0.021, 0.3067], ["O", 0.0202, 0.7199, 0.6223], ["O", 0.8376, 0.9114, 0.6898], ["O", 0.0031, 0.2533, 0.5131], ["O", 0.1221, 0.9804, 0.8547], ["O", 0.8297, 0.1809, 0.7067], ["O", 0.1321, 0.8803, 0.5397], ["O", 0.6375, 0.0767, 0.6803], ["O", 0.6868, 0.554, 0.2841], ["O", 0.6744, 0.7784, 0.6352], ["O", 0.1407, 0.3422, 0.7209], ["Si", 0.9091, 0.6611, 0.8833], ["Si", 0.5642, 0.8168, 0.8408], ["O", 0.0678, 0.7298, 0.4033], ["O", 0.3136, 0.8817, 0.8971], ["O", 0.4356, 0.1149, 0.6932], ["O", 0.4796, 0.7692, 0.5059], ["Si", 0.9754, 0.1202, 0.2718], ["O", 0.7551, 0.8567, 0.1067], ["Si", 0.1904, 0.1319, 0.1513], ["Si", 0.5376, 0.0364, 0.7474], ["Si", 0.7874, 0.4457, 0.888], ["Hf", 0.7065, 0.201, 0.5946], ["O", 0.2059, 0.1878, 0.8603], ["O", 0.3932, 0.8679, 0.3152], ["O", 0.832, 0.4406, 0.1879], ["O", 0.9827, 0.0461, 0.6063], ["Si", 0.8826, 0.9646, 0.5795], ["O", 0.1818, 0.4331, 0.53], ["O", 0.1994, 0.8069, 0.2461], ["Si", 0.5779, 0.3889, 0.9581], ["Si", 0.2916, 0.3783, 0.484], ["O", 0.0303, 0.6637, 0.8418]]}, "run_times": ["r²SCAN and HSE06 on the channel's crystal in our DFT code (8 atoms): 85 s on 16 vCPUs (Intel Xeon).", "melt, quench and vibrations of the glass with PET-MAD, 6 runs (114 atoms): 2,569 to 2,647 s each on 4 vCPUs (AMD EPYC).", "r²SCAN relaxation of the glass in our DFT code, 6 runs (114 atoms): 123 to 323 s each on 16 vCPUs (AMD EPYC, Intel Xeon).", "levels of the glass in our DFT code, once with HSE06 and twice with dielectric-dependent PBE0, 6 runs (114 atoms): 223 to 369 s each on 16 vCPUs (AMD EPYC, Intel Xeon).", "melt and quench of the insulator on the channel with PET-MAD, 10 runs (244 atoms): 662 to 1,452 s each on 16 vCPUs (AMD EPYC, Intel Xeon).", "r²SCAN relaxation of the stack in our DFT code, 10 runs (244 atoms): 157 to 298 s each on 16 vCPUs (AMD EPYC)."]}